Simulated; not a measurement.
{"formula": "SbCl3F2", "space_group": "I-4", "property": "electric field gradients and quadrupole couplings", "method": {"name": "r²SCAN+rVV10", "program": "dft", "known_error": "In our tests on 74 crystals, 83 quadrupole couplings of various elements lay typically 10% from the measured ones, and within 25% four times in five, though small ones can be far off."}, "notes": ["The gradients are for atoms at rest. Vzz is the tensor's principal value of largest size. A coupling is the size of eQVzz/h, for the isotope's tabulated quadrupole moment Q (Stone, IAEA, INDC(NDS)-0833, 2021). A site's number counts its element's sites in the structure's order.", "Spin–orbit coupling is left out, which can move the gradients at and beside Sb. In our tests it moved some heavy elements' by next to nothing, and Bi's in Bi₂Se₃ by over half.", "The remaining notes are on the crystal's structure and ground state.", "In a crystal of molecules, the gap in r²SCAN+rVV10 was typically 35 to 45% narrower than by G₀W₀ in our tests."], "caution": "Some of these results are doubtful; see the notes after them.", "structure": {"cell": {"a": 12.787, "c": 7}, "sites": [["Sb", "8g", 0.0459, 0.2234, 0.0198], ["Cl", "8g", 0.04, 0.1838, 0.3403], ["Cl", "8g", 0.0649, 0.635, 0.0166], ["Cl", "8g", 0.1941, 0.7049, 0.4908], ["F", "8g", 0.0394, 0.2056, 0.7536], ["F", "8g", 0.0798, 0.8786, 0.0037]], "relaxed_in": "r²SCAN+rVV10", "starting_structure": "a measured one from the Crystallography Open Database"}, "values": {"sites": {"Sb": {"Vzz_1e21_V_per_m2": -13.3, "asymmetry": 0.89, "isotope": "121Sb", "quadrupole_coupling_size_MHz": 174, "highest_NQR_line_MHz": 46.9}, "Cl1": {"Vzz_1e21_V_per_m2": 30.5, "asymmetry": 0.0, "Vzz_axis": "towards a neighbouring Sb", "isotope": "35Cl", "quadrupole_coupling_size_MHz": 60.2, "highest_NQR_line_MHz": 30.1}, "Cl2": {"Vzz_1e21_V_per_m2": 28.2, "asymmetry": 0.02, "Vzz_axis": "at right angles to c (towards a neighbouring Sb)", "isotope": "35Cl", "quadrupole_coupling_size_MHz": 55.6, "highest_NQR_line_MHz": 27.8}, "Cl3": {"Vzz_1e21_V_per_m2": 28.4, "asymmetry": 0.02, "Vzz_axis": "at right angles to c (towards a neighbouring Sb)", "isotope": "35Cl", "quadrupole_coupling_size_MHz": 56.1, "highest_NQR_line_MHz": 28.0}, "F1": {"Vzz_1e21_V_per_m2": 18.2, "asymmetry": 0.0}, "F2": {"Vzz_1e21_V_per_m2": 19.1, "asymmetry": 0.12}}}, "ground_state": {"method": "r²SCAN+rVV10", "program": "dft", "energy_above_hull_meV_per_atom": 0, "magnetic_order": "none"}, "notes_on_the_results": {"notes": ["By Löwdin's projections, Cl1's p orbital along the axis of Vzz holds 1.43 electrons, and the two across it 1.93 each on average; Cl2's p orbital along the axis of Vzz holds 1.47 electrons, and the two across it 1.94 each on average; Cl3's p orbital along the axis of Vzz holds 1.46 electrons, and the two across it 1.94 each on average. These counts move charge from anions to cations, so they compare only between sites with like neighbours, and to about 0.03 electron. In our tests such counts followed large changes of a gradient, but not always those of about 10%.", "Where the asymmetry is near 1, Vzz's sign and axis say little.", "The remaining notes are on the crystal's structure and ground state.", "Its volume ends 8% smaller and its cell's c ends 8% shorter than in the measured structure from which it began. The calculation leaves out thermal and zero-point expansion."]}, "run_times": {"this_property": ["r²SCAN+rVV10 single point with electric field gradients (24 atoms, 81 k-points): 24 s on 16 vCPUs (AMD EPYC).", "r²SCAN+rVV10 single point (24 atoms, 81 k-points): 53 s on 16 vCPUs (Intel Xeon).", "Together these used 21 vCPU-minutes."]}}